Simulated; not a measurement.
{"formula": "Ca2Fe(PO4)2·4H2O", "space_group": "P-1", "property": "band gap", "method": {"name": "HSE06, without phonons or spin–orbit coupling", "program": "dft", "known_error": "In our tests on 44 magnetic insulators of 3d metals, HSE06 missed the measured gap, mostly an edge of absorption, by 0.7 eV on average, and was usually too wide."}, "notes": ["Excitations within a partly filled d shell can absorb light far below this gap.", "Coordinates of k are in the reciprocal axes of the conventional cell.", "The remaining notes are on the crystal's structure and ground state.", "r²SCAN+U can choose the wrong magnetic order, or give one to a crystal that really has none."], "caution": "The crystal's structure or ground state is in some doubt; see the notes after the results.", "structure": {"cell": {"a": 5.889, "b": 6.42, "c": 6.829, "alpha": 70.37, "beta": 78.31, "gamma": 75.53}, "sites": [["Ca", "2i", 0.294, 0.3395, 0.2098], ["Fe", "1a", 0, 0, 0], ["H", "2i", 0.1795, 0.8574, 0.3761], ["H", "2i", 0.2335, 0.8275, 0.7097], ["H", "2i", 0.3225, 0.0572, 0.6758], ["H", "2i", 0.3739, 0.8353, 0.1937], ["P", "2i", 0.2267, 0.4367, 0.717], ["O", "2i", 0.0224, 0.3307, 0.873], ["O", "2i", 0.1141, 0.6874, 0.6248], ["O", "2i", 0.2396, 0.9472, 0.2337], ["O", "2i", 0.3105, 0.9044, 0.7771], ["O", "2i", 0.32, 0.3167, 0.5497], ["O", "2i", 0.4255, 0.4086, 0.847]], "relaxed_in": "r²SCAN+U (U = 2.5 eV on Fe)", "starting_structure": "a measured one from the Crystallography Open Database"}, "values": {"band_gap_eV": 4.46, "gap_type": "direct", "valence_top_at": "zone-boundary point k = (0, 0, 0.5)", "conduction_bottom_at": "zone-boundary point k = (0, 0, 0.5)", "least_direct_gap_eV": 4.46, "sizes_of_the_largest_moments_within_atomic_spheres_μB": {"Fe": 3.45}}, "ground_state": {"method": "r²SCAN+U", "program": "dft", "energy_above_hull_meV_per_atom": 0, "band_gap_eV": 3.83, "magnetic_order": "ferromagnetic", "kind_of_order_is_decided_in_this_method": false}, "notes_on_the_results": {"notes": ["Both edges belong to the minority spin.", "The valence bands are as high at Γ, to within 0.01 eV.", "The remaining notes are on the crystal's structure and ground state.", "The magnetic order is undecided, since the lowest states are too close to rank with confidence."]}, "run_times": {"this_property": ["HSE06 single point with band energies (25 atoms, 24 k-points, bands at 6 k-points, spin-polarised): 28 s on 16 vCPUs (AMD EPYC)."]}}